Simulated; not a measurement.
{"formula": "BaCaF", "space_group": "P4/nmm", "property": "Bader charges", "method": {"name": "r²SCAN+rVV10, with Bader's analysis of the density", "program": "our DFT code", "known_error": "In our tests on over 100 crystals, our DFT code's and VASP's mean charges of an element differed by 0.01 e in the median, and by about 0.3 e at most, in perchlorates, where our DFT code's match a calculation with all the electrons."}, "notes": ["A Bader charge is not an oxidation state: in a salt it's usually smaller, and in an alloy it also counts how the atoms share the space.", "Our own script averages the atoms' charges, and gives any maximum of the density on a bond between two like atoms of a non-metal or metalloid to those atoms.", "Electrons between the atoms, as in an electride, count as an atom's unless the density has a maximum there.", "The remaining notes are on the crystal's structure and ground state.", "Without a U, r²SCAN+rVV10 can turn an insulating oxide or halide with moments into a metal.", "r²SCAN+rVV10 can give a metal moments that are too large, or that the real one lacks, and can choose the wrong order."], "values": {"mean_charges_e": {"Ba": 0.25, "Ca": 0.74, "F": -0.92}, "mean_basin_volumes_Å3": {"Ba": 53.1, "Ca": 32.7, "F": 15.5}, "electrons_outside_the_atoms_per_formula_unit": 0.07}, "structure": {"origin_choice": 2, "cell": {"a": 3.943, "c": 13.251}, "sites": [["Ba", "2c", 0.25, 0.25, 0.3574], ["Ca", "2c", 0.25, 0.25, 0.9049], ["F", "2a", 0.75, 0.25, 0]], "relaxed_in": "r²SCAN+rVV10", "starting_structure": "a calculated one from the Alexandria database"}, "ground_state": {"method": "r²SCAN+rVV10", "program": "our DFT code", "energy_above_hull_meV_per_atom": 55, "magnetic_order": "antiferromagnetic"}, "notes_on_the_results": {"notes": ["The density has maxima away from the nuclei, whose 0.07 electrons per formula unit belong to no atom."]}, "run_times": {"this_property": ["Our DFT code, r²SCAN+rVV10 single point with Bader charges (12 atoms, 242 k-points, spin-polarised): 65 s on 16 vCPUs (AMD EPYC)."]}}